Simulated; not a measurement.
{"formula": "AlSnAsO6", "space_group": "P-31c", "property": "Mössbauer parameters", "of": {"nucleus": "119Sn"}, "method": {"name": "r²SCAN", "program": "dft", "known_error": "In our tests its isomer shifts missed 27 measured ones by 0.12 mm/s on average, and its splittings were typically a quarter off, and too large for tin(II)."}, "notes": ["The parameters are for atoms at rest. Velocities are for the γ ray of 23.87 keV. The splitting has the sign of eQVzz, for the excited level's tabulated quadrupole moment Q of −132 mb (Stone, IAEA, INDC(NDS)-0833, 2021).", "The isomer shift is against CaSnO₃ or SnO₂, from the density at the nucleus by a straight line that is fitted to the measured shifts of 27 sites. How well it ranks similar crystals hasn't been tested.", "Spin–orbit coupling is left out, which can move the gradients at and beside Sn. In our tests it moved some heavy elements' by next to nothing, and Bi's in Bi₂Se₃ by over half.", "The remaining notes are on the crystal's structure and ground state.", "The gap in r²SCAN is typically 20 to 30% too narrow, by our tests."], "values": {"sites": {"Sn": {"isomer_shift_mm_per_s": -0.01, "quadrupole_splitting_mm_per_s": 0.21, "Vzz_1e21_V_per_m2": -2.59, "asymmetry": 0, "Vzz_axis": "along c"}}}, "structure": {"cell": {"a": 4.817, "c": 8.808}, "sites": [["Al", "2c", "1/3", "2/3", 0.25], ["Sn", "2b", 0, 0, 0], ["As", "2d", "2/3", "1/3", 0.25], ["O", "12i", 0.0083, 0.3596, 0.6356]], "relaxed_in": "r²SCAN", "starting_structure": "a calculated one from the Alexandria database"}, "ground_state": {"method": "r²SCAN", "program": "dft", "energy_above_hull_meV_per_atom": 11, "magnetic_order": "none"}, "notes_on_the_results": {"notes": ["By Löwdin's projections, Sn's valence shell holds 0.80 s and 1.39 p electrons, of which the p orbital along the axis of Vzz holds 0.48 electrons, and the two across it 0.45 each on average. These counts move charge from anions to cations, so they compare only between sites with like neighbours, and to about 0.03 electron. In our tests an imbalance of under 0.2 electron followed the gradient poorly. In a few test crystals an s electron was worth about +3.6 mm/s of shift, and a p electron −0.4."]}, "run_times": {"this_property": ["r²SCAN single point with electric field gradients (18 atoms, 320 k-points): 12 s on 4 vCPUs (AMD EPYC).", "r²SCAN single point (18 atoms, 320 k-points): 19 s on 4 vCPUs (AMD EPYC).", "Together these used 2.1 vCPU-minutes."]}}